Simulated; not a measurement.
{"material": "K(110) on Nb-ended Nb₂AlC(0001) (211 MAX structure)", "family": "metal films on conducting carbides and nitrides", "design": {"metal": "K(110)", "substrate": "Nb2AlC(0001):Nb"}, "interface": "K(110) on Nb-ended Nb₂AlC(0001) (211 MAX structure)", "metal_structure": "bcc", "model": "A clean film on a clean face, at 0 K. It is strained to a common cell with at least six of its atoms to a layer, and never to a smaller one or a multiple of that, even where the two lattices match, so it usually meets the face at many different sites. The work of adhesion is the work to part them, or twice the metal's surface energy if that is less. The contact angle follows from it by the Young–Dupré equation.", "method": "r²SCAN+rVV10 with PAW at 450 eV, in the DFT code. The learned potential PET-MAD searched for the face's reconstruction and the film's placing, and DFT relaxed the lowest that it found, with the ceramic's lower half held and the film's outer layers rigid. There is no dipole correction. Each material's crystal and surface energy, and an insulator's band edges, were calculated once beforehand, and aren't among this design's timed runs.", "check_against_measurements": {"summary": "The work of adhesion was compared with published wetting, mostly read at second hand (Samsonov 1980, Xiao 1996, Nicholas 1998, Frage 2002, and others). Nearly all is of liquid drops, whose works were divided by 0.78, the median ratio of the liquids' measured tensions to the calculated surface energies. Only six pairs on these crystals were scored, too few for a verdict. Changes between Ag, Cu, Co and Ni on TiN were 0.89 J/m² off, against 1.68 for predicting none. The one change of substrate was 2.7 J/m² off, against a single doubtful angle for Co on ZrN, so the least change is supported only for a change of metal. On TiN and TiC, Ag, Cu, Co and Sn came out 0.5 to 1.2 J/m² too high. Pairs that reacted in the laboratory or were disputed were left out, though some are allowed here, such as Co on TiC. The angle was not scored, and the height is unchecked. Those six are all on the rock salt structure. Two that were found later, Cu on Mo₂C and Ag on Ti₂SnC, were missed by 0.1 and 0.2 J/m². The second was calculated to wet fully, so its value is just twice silver's surface energy. The other structures are unchecked, as are films of Sb, Bi and compounds.", "properties": {"work of adhesion": {"bar": "missed, with an error in a change of 1.30 J/m² where at most 0.45 was allowed, on 4 independent changes where 8 were needed", "least_change_taken_as_resolved": "1.5 J/m²"}}}, "warnings": ["This face's ending names its highest atoms, or an ionic crystal's highest cation, which needn't make up its whole outer plane."], "work_of_adhesion_J_per_m2": 0.26, "work_to_part_J_per_m2": 1.09, "work_to_part_before_sides_relax_J_per_m2": 1.1, "work_to_part_by_PET_MAD_J_per_m2": 0.76, "given_back_as_sides_relax_J_per_m2": {"film": 0.01, "ceramic": 0.01}, "contact_angle_degrees": 0, "metal_surface_energy_J_per_m2": 0.13, "ceramic_surface_energy_mean_of_both_faces_J_per_m2": 2.66, "first_layer_above_highest_ceramic_atom_angstrom": 3.23, "first_layer_to_nearest_ceramic_atom": {"K–Nb": {"least_angstrom": 3.27, "mean_angstrom": 3.53, "film_atoms": 6, "film_atoms_near_the_least": 2, "near_means_within_angstrom": 0.35}, "K–C": {"least_angstrom": 4.46, "mean_angstrom": 4.65, "film_atoms": 6, "film_atoms_near_the_least": 6, "near_means_within_angstrom": 0.35}, "K–Al": {"least_angstrom": 7.92, "mean_angstrom": 8.06, "film_atoms": 6, "film_atoms_near_the_least": 6, "near_means_within_angstrom": 0.35}}, "in_the_top_angstrom_of_a_cell_of_the_bare_face": "1 Nb", "area_angstrom2": 124.8, "film_principal_strains": [0.0333, 0.0124], "angle_as_laid_between_film_shortest_in_plane_bond_and_face_shortest_repeat_degrees": 0.0, "k_mesh": [3, 2, 1], "crystals": ["Nb₂AlC is indexed in P63/mmc, with a = 3.099 Å, c = 13.924 Å, as DFT relaxed it. It started from the Materials Project's entry mp-996162, which PET-MAD relaxed first."], "structure_relaxed_by_PET_MAD": {"cell_angstrom": [[-4.648, 8.051, 0.0], [-9.297, -10.735, 0.0], [0.0, 0.0, 37.325]], "elements": ["Nb", "Nb", "Nb", "Nb", "Nb", "Nb", "Nb", "Nb", "Nb", "Nb", "Nb", "Nb", "Nb", "Nb", "Nb", "C", "C", "C", "C", "C", "C", "C", "C", "C", "C", "C", "C", "C", "C", "C", "Nb", "Nb", "Nb", "Nb", "Nb", "Nb", "Nb", "Nb", "Nb", "Nb", "Nb", "Nb", "Nb", "Nb", "Nb", "Al", "Al", "Al", "Al", "Al", "Al", "Al", "Al", "Al", "Al", "Al", "Al", "Al", "Al", "Al", "Nb", "Nb", "Nb", "Nb", "Nb", "Nb", "Nb", "Nb", "Nb", "Nb", "Nb", "Nb", "Nb", "Nb", "Nb", "C", "C", "C", "C", "C", "C", "C", "C", "C", "C", "C", "C", "C", "C", "C", "Nb", "Nb", "Nb", "Nb", "Nb", "Nb", "Nb", "Nb", "Nb", "Nb", "Nb", "Nb", "Nb", "Nb", "Nb", "Al", "Al", "Al", "Al", "Al", "Al", "Al", "Al", "Al", "Al", "Al", "Al", "Al", "Al", "Al", "K", "K", "K", "K", "K", "K", "K", "K", "K", "K", "K", "K", "K", "K", "K", "K", "K", "K", "K", "K", "K", "K", "K", "K"], "positions_angstrom": [[-10.846, -4.479, 17.192], [-9.297, -1.798, 17.217], [-7.744, 0.884, 17.185], [-6.194, 3.561, 17.2], [-9.304, -7.175, 17.203], [-7.735, -4.484, 17.207], [-6.196, -1.799, 17.168], [-4.649, 0.885, 17.187], [-3.094, 3.586, 17.192], [-12.396, -1.795, 17.168], [-10.855, 0.887, 17.195], [-4.638, -4.468, 17.196], [-3.097, -1.789, 17.206], [-1.544, 0.879, 17.195], [-4.641, 6.255, 17.194], [-10.837, -2.695, 15.983], [-9.3, -0.005, 15.995], [-7.742, 2.681, 15.992], [-6.197, 5.355, 15.999], [-9.29, -5.377, 16.001], [-7.755, -2.702, 15.992], [-6.196, 0.004, 15.979], [-4.647, 2.682, 15.991], [-3.095, 5.366, 15.978], [-7.749, -8.046, 15.981], [-6.191, -5.37, 15.996], [-4.631, -2.693, 15.983], [-3.098, -0.008, 15.989], [-1.546, 2.674, 15.99], [-4.656, 8.038, 15.978], [-9.293, -3.587, 14.707], [-7.751, -0.902, 14.706], [-6.195, 1.79, 14.698], [-4.647, 4.47, 14.704], [-7.745, -6.261, 14.705], [-6.195, -3.584, 14.703], [-4.644, -0.9, 14.7], [-3.097, 1.787, 14.708], [-10.839, -6.267, 14.706], [-10.841, -0.898, 14.705], [-9.295, 1.787, 14.709], [-7.74, 4.468, 14.703], [-1.553, -0.906, 14.703], [-9.296, -8.948, 14.7], [-12.394, -3.583, 14.699], [-10.846, -4.475, 12.455], [-9.297, -1.79, 12.456], [-7.75, 0.892, 12.456], [-6.196, 3.579, 12.452], [-9.297, -7.156, 12.455], [-7.747, -4.474, 12.454], [-6.201, -1.79, 12.454], [-4.647, 0.894, 12.454], [-3.1, 3.577, 12.455], [-12.395, -1.789, 12.453], [-6.197, -7.157, 12.455], [-4.65, -4.476, 12.455], [-3.101, -1.79, 12.453], [-1.552, 0.894, 12.455], [-4.649, 6.26, 12.454], [-9.297, -3.578, 10.206], [-7.747, -0.895, 10.206], [-6.198, 1.789, 10.206], [-4.648, 4.473, 10.206], [-7.747, -6.262, 10.206], [-6.198, -3.578, 10.206], [-4.648, -0.895, 10.206], [-3.099, 1.789, 10.206], [-10.846, -6.262, 10.206], [-10.846, -0.895, 10.206], [-9.297, 1.789, 10.206], [-3.099, -3.578, 10.206], [-1.55, -0.895, 10.206], [-9.297, -8.946, 10.206], [-12.396, -3.578, 10.206], [-10.845, -2.683, 8.96], [-9.296, 0.0, 8.96], [-7.746, 2.684, 8.96], [-6.197, 5.368, 8.96], [-9.296, -5.367, 8.96], [-7.746, -2.683, 8.96], [-6.197, 0.0, 8.96], [-4.647, 2.684, 8.96], [-12.395, -5.367, 8.96], [-7.746, -8.051, 8.96], [-6.197, -5.367, 8.96], [-4.647, -2.683, 8.96], [-3.098, 0.0, 8.96], [-10.845, -8.051, 8.96], [-13.944, -2.683, 8.96], [-10.844, -4.472, 7.708], [-9.294, -1.788, 7.708], [-7.745, 0.896, 7.708], [-6.195, 3.58, 7.708], [-9.294, -7.156, 7.708], [-7.745, -4.472, 7.708], [-6.195, -1.788, 7.708], [-4.646, 0.896, 7.708], [-3.096, 3.58, 7.708], [-12.393, -1.788, 7.708], [-10.844, 0.896, 7.708], [-4.646, -4.472, 7.708], [-3.096, -1.788, 7.708], [-1.547, 0.896, 7.708], [-4.646, 6.263, 7.708], [-9.297, -3.578, 5.5], [-7.747, -0.894, 5.5], [-6.198, 1.789, 5.5], [-4.648, 4.473, 5.5], [-7.747, -6.262, 5.5], [-6.198, -3.578, 5.5], [-4.648, -0.894, 5.5], [-3.099, 1.789, 5.5], [-10.846, -6.262, 5.5], [-10.846, -0.894, 5.5], [-9.297, 1.789, 5.5], [-3.099, -3.578, 5.5], [-1.549, -0.894, 5.5], [-9.297, -8.946, 5.5], [-12.396, -3.578, 5.5], [-15.383, -5.464, 20.378], [-12.392, -1.825, 20.205], [-18.491, -9.042, 20.292], [-17.112, -0.948, 20.301], [-14.039, 2.648, 20.431], [-20.15, -4.452, 20.26], [-17.505, -4.35, 24.425], [-14.409, -0.726, 24.424], [-11.357, 2.902, 24.392], [-15.483, -8.67, 24.302], [-12.413, -5.012, 24.211], [-9.369, -1.443, 24.225], [-14.98, -4.948, 28.076], [-11.881, -1.369, 28.076], [-18.078, -8.526, 28.076], [-17.304, -0.922, 28.076], [-14.205, 2.656, 28.076], [-20.403, -4.5, 28.076], [-17.691, -4.724, 31.825], [-14.592, -1.146, 31.825], [-11.493, 2.433, 31.825], [-15.367, -8.75, 31.825], [-12.268, -5.171, 31.825], [-9.169, -1.593, 31.825]]}, "structure_relaxed_by_DFT": {"cell_angstrom": [[-4.648, 8.051, 0.0], [-9.297, -10.735, 0.0], [0.0, 0.0, 37.325]], "elements": ["Nb", "Nb", "Nb", "Nb", "Nb", "Nb", "Nb", "Nb", "Nb", "Nb", "Nb", "Nb", "Nb", "Nb", "Nb", "C", "C", "C", "C", "C", "C", "C", "C", "C", "C", "C", "C", "C", "C", "C", "Nb", "Nb", "Nb", "Nb", "Nb", "Nb", "Nb", "Nb", "Nb", "Nb", "Nb", "Nb", "Nb", "Nb", "Nb", "Al", "Al", "Al", "Al", "Al", "Al", "Al", "Al", "Al", "Al", "Al", "Al", "Al", "Al", "Al", "Nb", "Nb", "Nb", "Nb", "Nb", "Nb", "Nb", "Nb", "Nb", "Nb", "Nb", "Nb", "Nb", "Nb", "Nb", "C", "C", "C", "C", "C", "C", "C", "C", "C", "C", "C", "C", "C", "C", "C", "Nb", "Nb", "Nb", "Nb", "Nb", "Nb", "Nb", "Nb", "Nb", "Nb", "Nb", "Nb", "Nb", "Nb", "Nb", "Al", "Al", "Al", "Al", "Al", "Al", "Al", "Al", "Al", "Al", "Al", "Al", "Al", "Al", "Al", "K", "K", "K", "K", "K", "K", "K", "K", "K", "K", "K", "K", "K", "K", "K", "K", "K", "K", "K", "K", "K", "K", "K", "K"], "positions_angstrom": [[-10.844, -4.464, 17.133], [-9.296, -1.79, 17.159], [-7.74, 0.888, 17.135], [-6.196, 3.576, 17.144], [-9.295, -7.162, 17.141], [-7.743, -4.472, 17.144], [-6.196, -1.786, 17.094], [-4.654, 0.89, 17.135], [-3.099, 3.584, 17.147], [-12.397, -1.789, 17.092], [-10.852, 0.893, 17.145], [-4.644, -4.464, 17.14], [-3.1, -1.785, 17.147], [-1.54, 0.888, 17.146], [-4.646, 6.272, 17.132], [-10.839, -2.684, 15.937], [-9.3, -0.002, 15.954], [-7.748, 2.684, 15.95], [-6.201, 5.365, 15.95], [-9.294, -5.371, 15.95], [-7.756, -2.69, 15.945], [-6.2, 0.002, 15.929], [-4.649, 2.686, 15.951], [-3.099, 5.366, 15.95], [-7.751, -8.044, 15.937], [-6.197, -5.368, 15.954], [-4.641, -2.686, 15.939], [-3.098, -0.001, 15.95], [-1.55, 2.683, 15.956], [-4.655, 8.049, 15.929], [-9.297, -3.583, 14.688], [-7.757, -0.898, 14.685], [-6.2, 1.792, 14.687], [-4.651, 4.471, 14.691], [-7.749, -6.26, 14.688], [-6.199, -3.585, 14.684], [-4.645, -0.896, 14.681], [-3.101, 1.789, 14.698], [-10.846, -6.264, 14.692], [-10.845, -0.894, 14.686], [-9.299, 1.788, 14.696], [-7.745, 4.47, 14.687], [-1.554, -0.901, 14.687], [-9.304, -8.944, 14.68], [-12.396, -3.585, 14.68], [-10.844, -4.479, 12.437], [-9.299, -1.793, 12.436], [-7.75, 0.894, 12.439], [-6.196, 3.578, 12.438], [-9.298, -7.155, 12.437], [-7.748, -4.475, 12.436], [-6.2, -1.792, 12.437], [-4.647, 0.896, 12.438], [-3.099, 3.575, 12.44], [-12.396, -1.79, 12.437], [-6.196, -7.157, 12.438], [-4.647, -4.478, 12.438], [-3.098, -1.793, 12.436], [-1.555, 0.892, 12.438], [-4.652, 6.258, 12.437], [-9.297, -3.578, 10.206], [-7.747, -0.895, 10.206], [-6.198, 1.789, 10.206], [-4.648, 4.473, 10.206], [-7.747, -6.262, 10.206], [-6.198, -3.578, 10.206], [-4.648, -0.895, 10.206], [-3.099, 1.789, 10.206], [-10.846, -6.262, 10.206], [-10.846, -0.895, 10.206], [-9.297, 1.789, 10.206], [-3.099, -3.578, 10.206], [-1.55, -0.895, 10.206], [-9.297, -8.946, 10.206], [-12.396, -3.578, 10.206], [-10.845, -2.683, 8.96], [-9.296, 0.0, 8.96], [-7.746, 2.684, 8.96], [-6.197, 5.368, 8.96], [-9.296, -5.367, 8.96], [-7.746, -2.683, 8.96], [-6.197, 0.0, 8.96], [-4.647, 2.684, 8.96], [-12.395, -5.367, 8.96], [-7.746, -8.051, 8.96], [-6.197, -5.367, 8.96], [-4.647, -2.683, 8.96], [-3.098, 0.0, 8.96], [-10.845, -8.051, 8.96], [-13.944, -2.683, 8.96], [-10.844, -4.472, 7.708], [-9.294, -1.788, 7.708], [-7.745, 0.896, 7.708], [-6.195, 3.58, 7.708], [-9.294, -7.156, 7.708], [-7.745, -4.472, 7.708], [-6.195, -1.788, 7.708], [-4.646, 0.896, 7.708], [-3.096, 3.58, 7.708], [-12.393, -1.788, 7.708], [-10.844, 0.896, 7.708], [-4.646, -4.472, 7.708], [-3.096, -1.788, 7.708], [-1.547, 0.896, 7.708], [-4.646, 6.263, 7.708], [-9.297, -3.578, 5.5], [-7.747, -0.894, 5.5], [-6.198, 1.789, 5.5], [-4.648, 4.473, 5.5], [-7.747, -6.262, 5.5], [-6.198, -3.578, 5.5], [-4.648, -0.894, 5.5], [-3.099, 1.789, 5.5], [-10.846, -6.262, 5.5], [-10.846, -0.894, 5.5], [-9.297, 1.789, 5.5], [-3.099, -3.578, 5.5], [-1.549, -0.894, 5.5], [-9.297, -8.946, 5.5], [-12.396, -3.578, 5.5], [-15.273, -5.389, 20.4], [-12.304, -1.777, 20.356], [-18.412, -8.937, 20.389], [-17.164, -0.945, 20.395], [-14.127, 2.624, 20.412], [-20.203, -4.528, 20.375], [-17.593, -4.457, 24.396], [-14.519, -0.837, 24.41], [-11.417, 2.727, 24.405], [-15.444, -8.635, 24.315], [-12.372, -5.026, 24.31], [-9.276, -1.452, 24.3], [-14.98, -4.932, 28.104], [-11.881, -1.354, 28.104], [-18.079, -8.51, 28.104], [-17.304, -0.906, 28.104], [-14.205, 2.672, 28.104], [-20.403, -4.484, 28.104], [-17.691, -4.708, 31.853], [-14.592, -1.13, 31.853], [-11.494, 2.448, 31.853], [-15.367, -8.734, 31.853], [-12.268, -5.156, 31.853], [-9.169, -1.577, 31.853]]}, "work_of_adhesion_is_capped": "The calculated work to part is larger than the metal's own work of cohesion, so the work of adhesion is the latter. The work to part is the interface's, and a margin of under about 0.1 J/m² doesn't settle which would break first.", "run_times": ["search of a film's placings with PET-MAD (144 atoms): 116 s on 16 vCPUs (AMD EPYC).", "r²SCAN+rVV10 relaxation of a slab, 5 runs (24 to 144 atoms): 14 to 493 s each on 16 vCPUs (AMD EPYC, Intel Xeon)."]}